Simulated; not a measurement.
{"series": "AlN with n Ca on cation sites and n Si on cation sites, in a cell of 48 formula units, as a film at 0% strain", "what_changes": "the number n", "about": "These values are gathered from the members' own records, and the series may have further members that aren't given here. A pair of members is compared in the methods that have both. The methods disagree on it if two put it in opposite orders, each by more than any stated margin, and it's otherwise too close to tell if one is within that margin. Signs are counted likewise. A percentage is null where the mean size is within the margin. Agreement between methods doesn't show that they're right.", "quantities": [{"quantity": "the wurtzite phase's gap, in eV", "methods_and_checks": ["DFT, from structures that the learned potential PET-MAD proposed. Each semilocal functional has its own relaxations, and any other method is a single point on those of r²SCAN+rVV10. A film is a bulk cell, strained from its own composition's stress-free wurtzite phase. The gap counts a defect's level. The nearest checks against measurements follow. The HSE06 gap, against AlScN, AlBN, AlYN and ZnMgO films: 12% off on 13 values (mark 10%); the changes are 39% off; 7 of 8 go the right way. This missed our marks."], "members": [{"member": "n = 0 (Al48N48)", "r²SCAN+rVV10": 4.89, "r²SCAN": 4.9, "PBEsol": 4.11, "LDA": 4.42, "HSE06": 5.63, "G₀W₀@r²SCAN": 6.42}, {"member": "n = 4 (Al40Ca4Si4N48)", "r²SCAN+rVV10": 3.6, "r²SCAN": 3.6, "PBEsol": 2.96, "LDA": 3.19, "HSE06": 4.39}, {"member": "n = 8 (Al32Ca8Si8N48)", "r²SCAN+rVV10": 2.91, "r²SCAN": 2.92, "PBEsol": 2.36, "LDA": 2.57, "HSE06": 3.68}], "agreement": {"margin": 0.03, "all methods": {"on_each_member's_sign": {"agree": 3, "disagree": 0}, "on_each_pair's_order": {"agree": 3, "disagree": 0}}, "r²SCAN against r²SCAN+rVV10": {"on_each_member's_sign": {"agree": 3, "disagree": 0}, "on_each_pair's_order": {"agree": 3, "disagree": 0}, "mean_difference": 0.00667, "mean_absolute_difference_as_percent_of_the_mean_size": 0.2, "mean_absolute_difference_in_changes_between_members_as_percent_of_their_mean_size": 0.5}, "PBEsol against r²SCAN+rVV10": {"on_each_member's_sign": {"agree": 3, "disagree": 0}, "on_each_pair's_order": {"agree": 3, "disagree": 0}, "mean_difference": -0.657, "mean_absolute_difference_as_percent_of_the_mean_size": 17.3, "mean_absolute_difference_in_changes_between_members_as_percent_of_their_mean_size": 11.6}, "LDA against r²SCAN+rVV10": {"on_each_member's_sign": {"agree": 3, "disagree": 0}, "on_each_pair's_order": {"agree": 3, "disagree": 0}, "mean_difference": -0.407, "mean_absolute_difference_as_percent_of_the_mean_size": 10.7, "mean_absolute_difference_in_changes_between_members_as_percent_of_their_mean_size": 6.6}, "HSE06 against r²SCAN+rVV10": {"on_each_member's_sign": {"agree": 3, "disagree": 0}, "on_each_pair's_order": {"agree": 3, "disagree": 0}, "mean_difference": 0.767, "mean_absolute_difference_as_percent_of_the_mean_size": 20.2, "mean_absolute_difference_in_changes_between_members_as_percent_of_their_mean_size": 2.5}}}, {"quantity": "the barrier to uniform reversal by the layered hexagonal structure, in meV per formula unit", "methods_and_checks": ["DFT, from structures that the learned potential PET-MAD proposed. Each semilocal functional has its own relaxations, and any other method is a single point on those of r²SCAN+rVV10. A film is a bulk cell, strained from its own composition's stress-free wurtzite phase. A barrier is its top over the starting state, so it leaves out the larger climb from any lower structure on the way. Barriers have no measured values. The nearest checks against measurements follow, for r²SCAN+rVV10. The steepest slope of a uniform reversal's energy against its polarisation, in stress-free cells, against alloy films' coercive fields: 4.0 times as large on 9 values (mark 50%). This missed our marks. In clamped AlScN it's 6 times. Films switch by nuclei and moving walls. That slope's relative changes, against those of coercive fields: the changes are 39% off; 12 of 14 go the right way. This met our marks."], "members": [{"member": "n = 0 (Al48N48)", "r²SCAN+rVV10": 434.9, "r²SCAN": 440.3, "PBEsol": 397.0, "LDA": 405.3, "HSE06": 431.1, "RPA@r²SCAN": 435.8}, {"member": "n = 4 (Al40Ca4Si4N48)", "r²SCAN+rVV10": 467.1, "r²SCAN": 472.0, "PBEsol": 419.3, "LDA": 426.0, "HSE06": 463.8}, {"member": "n = 8 (Al32Ca8Si8N48)", "r²SCAN+rVV10": 484.5, "r²SCAN": 485.5, "PBEsol": 438.3, "LDA": 445.4, "HSE06": 483.9}], "agreement": {"margin": 2.0, "all methods": {"on_each_member's_sign": {"agree": 3, "disagree": 0}, "on_each_pair's_order": {"agree": 3, "disagree": 0}}, "r²SCAN against r²SCAN+rVV10": {"on_each_member's_sign": {"agree": 3, "disagree": 0}, "on_each_pair's_order": {"agree": 3, "disagree": 0}, "mean_difference": 3.77, "mean_absolute_difference_as_percent_of_the_mean_size": 0.8, "mean_absolute_difference_in_changes_between_members_as_percent_of_their_mean_size": 8.9}, "PBEsol against r²SCAN+rVV10": {"on_each_member's_sign": {"agree": 3, "disagree": 0}, "on_each_pair's_order": {"agree": 3, "disagree": 0}, "mean_difference": -44.0, "mean_absolute_difference_as_percent_of_the_mean_size": 9.5, "mean_absolute_difference_in_changes_between_members_as_percent_of_their_mean_size": 20.0}, "LDA against r²SCAN+rVV10": {"on_each_member's_sign": {"agree": 3, "disagree": 0}, "on_each_pair's_order": {"agree": 3, "disagree": 0}, "mean_difference": -36.6, "mean_absolute_difference_as_percent_of_the_mean_size": 7.9, "mean_absolute_difference_in_changes_between_members_as_percent_of_their_mean_size": 23.2}, "HSE06 against r²SCAN+rVV10": {"on_each_member's_sign": {"agree": 3, "disagree": 0}, "on_each_pair's_order": {"agree": 3, "disagree": 0}, "mean_difference": -2.57, "mean_absolute_difference_as_percent_of_the_mean_size": 0.6, "mean_absolute_difference_in_changes_between_members_as_percent_of_their_mean_size": 6.5}}}, {"quantity": "the barrier on the lowest free path found, in meV per formula unit", "methods_and_checks": ["DFT, from structures that the learned potential PET-MAD proposed. Each semilocal functional has its own relaxations, and any other method is a single point on those of r²SCAN+rVV10. A film is a bulk cell, strained from its own composition's stress-free wurtzite phase. A barrier is its top over the starting state, so it leaves out the larger climb from any lower structure on the way. On a free path the rows of atoms needn't reverse in step, so its barrier depends on the cell's size. The main method is r²SCAN+rVV10. The other methods have only the saddle that is highest in the main one. Barriers have no measured values. The nearest checks against measurements follow, for r²SCAN+rVV10. The steepest slope of a uniform reversal's energy against its polarisation, in stress-free cells, against alloy films' coercive fields: 4.0 times as large on 9 values (mark 50%). This missed our marks. In clamped AlScN it's 6 times. Films switch by nuclei and moving walls. That slope's relative changes, against those of coercive fields: the changes are 39% off; 12 of 14 go the right way. This met our marks."], "members": [{"member": "n = 0 (Al48N48)", "r²SCAN+rVV10": 95.9, "r²SCAN": 92.2, "PBEsol": 93.6, "LDA": 97.3, "HSE06": 93.0}, {"member": "n = 4 (Al40Ca4Si4N48)", "r²SCAN+rVV10": 80.4, "r²SCAN": 77.3, "PBEsol": 76.6, "LDA": 79.6, "HSE06": 76.9}, {"member": "n = 8 (Al32Ca8Si8N48)", "r²SCAN+rVV10": 64.9, "r²SCAN": 63.0, "PBEsol": 63.6, "LDA": 65.0, "HSE06": 64.4}], "agreement": {"margin": 2.0, "all methods": {"on_each_member's_sign": {"agree": 3, "disagree": 0}, "on_each_pair's_order": {"agree": 3, "disagree": 0}}, "r²SCAN against r²SCAN+rVV10": {"on_each_member's_sign": {"agree": 3, "disagree": 0}, "on_each_pair's_order": {"agree": 3, "disagree": 0}, "mean_difference": -2.9, "mean_absolute_difference_as_percent_of_the_mean_size": 3.6, "mean_absolute_difference_in_changes_between_members_as_percent_of_their_mean_size": 5.8}, "PBEsol against r²SCAN+rVV10": {"on_each_member's_sign": {"agree": 3, "disagree": 0}, "on_each_pair's_order": {"agree": 3, "disagree": 0}, "mean_difference": -2.47, "mean_absolute_difference_as_percent_of_the_mean_size": 3.1, "mean_absolute_difference_in_changes_between_members_as_percent_of_their_mean_size": 8.1}, "LDA against r²SCAN+rVV10": {"on_each_member's_sign": {"agree": 3, "disagree": 0}, "on_each_pair's_order": {"agree": 3, "disagree": 0}, "mean_difference": 0.233, "mean_absolute_difference_as_percent_of_the_mean_size": 1.0, "mean_absolute_difference_in_changes_between_members_as_percent_of_their_mean_size": 7.1}, "HSE06 against r²SCAN+rVV10": {"on_each_member's_sign": {"agree": 3, "disagree": 0}, "on_each_pair's_order": {"agree": 3, "disagree": 0}, "mean_difference": -2.3, "mean_absolute_difference_as_percent_of_the_mean_size": 2.9, "mean_absolute_difference_in_changes_between_members_as_percent_of_their_mean_size": 9.7}}}, {"quantity": "the polarisation that reverses by the layered hexagonal structure, in μC/cm²", "methods_and_checks": ["DFT, from structures that the learned potential PET-MAD proposed. Each semilocal functional has its own relaxations, and any other method is a single point on those of r²SCAN+rVV10. A film is a bulk cell, strained from its own composition's stress-free wurtzite phase. The nearest checks against measurements follow, for r²SCAN+rVV10. The polarisation, against the remanent one of AlScN, AlBN, AlYN, AlGdN, GaScN and ZnMgO films: 7% off on 15 values (mark 10%); the changes are 37% off; 6 of 6 go the right way. This met our marks."], "members": [{"member": "n = 0 (Al48N48)", "r²SCAN+rVV10": 134.9, "r²SCAN": 134.7, "PBEsol": 133.8, "LDA": 136.0}, {"member": "n = 4 (Al40Ca4Si4N48)", "r²SCAN+rVV10": 132.8, "r²SCAN": 132.5, "PBEsol": 131.7, "LDA": 133.8}, {"member": "n = 8 (Al32Ca8Si8N48)", "r²SCAN+rVV10": 127.5, "r²SCAN": 127.1, "PBEsol": 126.6, "LDA": 128.6}], "agreement": {"margin": 0.3, "all methods": {"on_each_member's_sign": {"agree": 3, "disagree": 0}, "on_each_pair's_order": {"agree": 3, "disagree": 0}}, "r²SCAN against r²SCAN+rVV10": {"on_each_member's_sign": {"agree": 3, "disagree": 0}, "on_each_pair's_order": {"agree": 3, "disagree": 0}, "mean_difference": -0.3, "mean_absolute_difference_as_percent_of_the_mean_size": 0.2, "mean_absolute_difference_in_changes_between_members_as_percent_of_their_mean_size": 2.7}, "PBEsol against r²SCAN+rVV10": {"on_each_member's_sign": {"agree": 3, "disagree": 0}, "on_each_pair's_order": {"agree": 3, "disagree": 0}, "mean_difference": -1.03, "mean_absolute_difference_as_percent_of_the_mean_size": 0.8, "mean_absolute_difference_in_changes_between_members_as_percent_of_their_mean_size": 2.7}, "LDA against r²SCAN+rVV10": {"on_each_member's_sign": {"agree": 3, "disagree": 0}, "on_each_pair's_order": {"agree": 3, "disagree": 0}, "mean_difference": 1.07, "mean_absolute_difference_as_percent_of_the_mean_size": 0.8, "mean_absolute_difference_in_changes_between_members_as_percent_of_their_mean_size": 1.4}}}]}